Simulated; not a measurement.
{"series": "Interstitial Cu at the Lomer edge dislocation in diamond-cubic elements", "what_changes": "the host", "about": "These values are gathered from the members' own records, and the series may have further members that aren't given here. A pair of members is compared in the methods that have both. The methods disagree on it if two put it in opposite orders, each by more than any stated margin, and it's otherwise too close to tell if one is within that margin. Signs are counted likewise. A percentage is null where the mean size is within the margin. Agreement between methods doesn't show that they're right.", "quantities": [{"quantity": "the binding energy at the best place found, with the Fermi level at mid-gap unless a note says otherwise, in eV (positive for attraction)", "methods_and_checks": ["Plane-wave PAW DFT, on periodic arrays of dislocations 1 to 4 nm apart. r²SCAN relaxed the structures, and the other methods are single points. This kind of calculation missed its small check against measurements. In Si, r²SCAN binds neutral O 44% and neutral B 90% more strongly than measured, and neutral Au 53% more weakly, though measurements average over sites. A weaker check of sites, mostly against images of nitride alloys, passed with 9 of 10: in eight cases in GaN, AlN and diamond (four from one experiment) r²SCAN puts the solute on the observed side of the core, as its size alone would, and in GaN it picks the dislocation that gathers more Al, but not the one that gathers more Mg. Binding energies in other hosts, and the charge levels, are unchecked."], "members": [{"member": "Si", "note": "Its charge is +1 at the core and +1 in the perfect crystal. Its record lists doubts."}, {"member": "Ge", "note": "Its charge is +1 at the core and +1 in the perfect crystal. Its Fermi level is 12% of the way up the gap. In r²SCAN the clean cell would itself take up charge at that Fermi level, so the neutral line isn't the true reference there. Its record lists other doubts.", "r²SCAN": 0.42, "HSE06": 0.37, "dielectric-dependent r²SCAN hybrid": 0.41}]}]}